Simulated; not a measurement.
{"formula": "Ti4CuC2S", "space_group": "P-6m2", "property": "magnetic moments under pressure", "method": {"name": "r²SCAN, from cells of slightly less and more volume with the shape and atoms relaxed, at 0 K", "program": "dft", "known_error": "In our tests of r²SCAN on three strongly magnetic metals, the net moment's fall with pressure was within 12% of the measured one in two of them, but three times too small in YFe₂, and in 29 crystals whose d ln m/d ln V was 1 or more, another meta-GGA found no magnetic order in half, and typically differed by a factor of two in the rest."}, "caution": "Some of these results are doubtful; see the notes after them.", "values": {"log_moment_slope_with_log_volume": null, "hydrostatic_bulk_modulus_GPa": 161}, "structure": {"cell": {"a": 3.125, "c": 12.021}, "sites": [["Ti", "2g", 0, 0, 0.3583], ["Ti", "2h", "1/3", "2/3", 0.1681], ["Cu", "1a", 0, 0, 0], ["C", "2i", "2/3", "1/3", 0.2616], ["S", "1d", "1/3", "2/3", 0.5]], "relaxed_in": "r²SCAN", "starting_structure": "a calculated one from the Open Quantum Materials Database"}, "ground_state": {"method": "r²SCAN", "program": "dft", "energy_above_hull_meV_per_atom": 91, "magnetic_order": "ferromagnetic", "kind_of_order_is_decided_in_this_method": false}, "notes_on_the_results": {"notes": ["With 2% less and more volume (steps of 0.02 in ln V), and the shape and atoms relaxed, in the same magnetic order, the pressure changes by +3.38 and −3.06 GPa, which is a bulk modulus of 161 GPa. Each 1% of volume changes a by 0.30% and c by 0.40%.", "The integral of the spin density's size, which is 0.12 μB per atom, changes by −0.90% when squeezed and by +0.12% when stretched. Those make no single slope, as where the spin state changes. The squeezed side alone gives a d ln m/d ln V of 0.45 and the stretched side 0.06, and neither counts as a result.", "Its elastic constants didn't settle whether the structure is mechanically stable, and these results are for it with its symmetry kept.", "The remaining notes are on the crystal's structure and ground state.", "The magnetic order is undecided, since a rougher run with opposed spins, which are slight within the atomic spheres, ended near or below parallel spins and wasn't followed up. DFT often gives a metal weak moments that the real one lacks, so this one's may not be real."]}, "run_times": {"this_property": ["r²SCAN relaxation in a fixed cell, 5 runs (8 atoms, 1,024 k-points, spin-polarised): from 18 s (3 steps) to 41 s (4 steps) on 16 vCPUs (Intel Xeon), summing to 2.5 min."]}}